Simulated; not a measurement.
{"property": "capture of carriers at a defect's level", "host": "β-Si₃N₄", "formula": "Si3N4", "space_group": "P6_3/m", "defect": "B on a site of Si next to C on a site of N", "symbol": "B_Si–C_N", "level": "(+2/+1)", "lies_on": "site 1 of N's 2 kinds (3 Si at a mean 1.73 Å in the crystal)", "series": ["Capture at the levels of B_Si–C_N in β-Si₃N₄", "Capture at the (+2/+1) level of B_Si in β-Si₃N₄, alone and with a neighbouring defect", "Capture at the (+2/+1) level of C_N in β-Si₃N₄, alone and with a neighbouring defect"], "method": "Every value is calculated by DFT, and not measured, in our plane-wave PAW DFT code. Each is under its method's name: the screened hybrid HSE06; DD-r²SCAN, which is r²SCAN with a share of 1/ε∞ = 0.248 of unscreened exact exchange; the middle-range hybrid HISS; or plain r²SCAN, whose gap is too narrow. The cell has 168 sites, on r²SCAN's lattice, with one mean-value k-point and smooth cutoffs centred on 480 eV (HSE06 and HISS) and 510 eV (DD-r²SCAN and r²SCAN). Each charge's start came from a search of many sites, shapes and spins in r²SCAN and HSE06, on an earlier build. HSE06 relaxed those starts. To find two states that a downhill path joins, one charge's structure is then given the other charge and relaxed. Each method relaxed both states at those spins, and followed each along the line through the minima, with closed shells kept unpolarised. Lower electronic states were searched for at both minima's structures, and not at the other points. The points take a looser SCF tolerance than the default, which moved a test's energy by under 0.2 meV. Where the carrier leaves its orbital on the defect, the difference of the two curves is extended as a straight line. Levels have Kumagai and Oba's correction (Phys. Rev. B 89, 195205), and count from that method's own band edges. The ions beyond the cell are added, as a second vibration that a point charge displaces, to the relaxation energies, Huang–Rhys factors, light, barriers and cross-sections. Cross-sections follow Alkauskas, Yan and Van de Walle (Phys. Rev. B 90, 075202), on each method's anharmonic curves. All take HSE06's electron–phonon coupling with the bands within 26 meV of the edge, uncorrected for the cell's charge, and a point charge's Sommerfeld factor at HSE06's harmonic mean mass. That analysis is by our own code. There is no spin–orbit coupling, dispersion term, vibrational entropy or narrowing of the gap by vibrations.", "lab_check": {"result": "This kind missed most of the marks that were set before it was compared with measurements. Only its levels passed. The figures are HSE06's, mostly for Si, Ge and GaN, and no gate oxide or silicon nitride was checked.", "levels": "Passed in HSE06 and DD-r²SCAN, and missed in the other two. 55 of 57 were found, and missed by 0.13 eV on average (10% of the gap), and by up to 0.67. DD-r²SCAN's missed by 0.13, HISS's by 0.18 and r²SCAN's by 0.28. Differences within a host missed by 0.14 eV, which is 90% of their mean size, though those over 0.2 eV had the right sign in 93% of pairs. The only three in oxides (Ga₂O₃ and ZnO) were all about 0.4 eV too shallow (34 to 71% of their depth). HSE06's gaps of GaN and AlN are 8% too narrow, and the other hybrids' 5 to 16% too wide. Oxides' gaps may be further off.", "relaxation_energies": "Missed. 20 were too large by 0.17 eV on average (53% of the measured mean), as an offset and not a factor, and the other hybrids' were larger still. In GaN about 0.07 eV of that comes from how the measured ones are defined. Changes within a host were good to 28%, and those over 0.1 eV had the right sign in 96% of pairs. Ten phonon energies were 37% too low, largely as they leave out the ions beyond the cell.", "light": "Missed. All 16 energies were too low, by 0.45 eV on average (17%; DD-r²SCAN's missed by 12% and HISS's by 11%) and by up to 1.3 in ZnO, though changes over 0.2 eV within a host all had the right sign. Ten widths in GaN were within 11% on average, but their order was unreliable.", "cross_sections": "Missed badly. 30 of 44 got a value. The 16 that release under three times their relaxation energy were off by a median factor of 10, and by up to 10⁵. The other 14 were off by a median factor of about 6,000, and by up to 10¹⁰ or more, nearly all too low, as were all 7 at attractive centres.", "barriers": "Missed. The cross-sections' own had a value for only 11, which missed by 0.02 eV on average, or as much as their size. Of the 16 classical barriers on the curves, 8 were under 0.1 eV, and the rest were 0.12 to 2.3 eV. So a high barrier or a small cross-section here doesn't show that the real capture is slow."}, "known_error": "A random sample, of 69 levels of 25 defects, was repeated in HSE06 in a cell about twice as large, at one k-point. In gaps over 2 eV the levels moved by 0.3% of the gap on average, the relaxation energies by 1.5% of their mean and the barriers by 5% of theirs. In narrower gaps those were 1.3%, 7% and 27%, the last mostly in a few cases. Cross-sections typically moved under twofold, but at worst by over 10⁵ (in Ge). By the later, fuller set of those repeats, about one in nine distances between the minima, and one in seven Huang–Rhys factors, moved by 10% or more. Searching 26 crossings in all coordinates changed their barriers by about 20% of their mean, and lowered 5 by over 0.1 eV. In a small cell, VASP's HSE06 repeated 172 sums of the two relaxation energies to 0.3% of their mean in the wider gaps, and to 0.5% in the narrower. In one more it ended in another electronic state, and was 55% higher. A barrier that rests on an extended curve is rough. Searching 61 defects again, with three times the random moves, found a lower state at 7 of their 183 stable charges (4%).", "definitions": "Q is the mass-weighted distance along the straight line from the higher charge's minimum (x = 0) to the lower's (x = 1). A charge's relaxation energy is its energy at the other's structure above its own minimum. Its phonon energy is from the cell's curvature along Q about that minimum, and its Huang–Rhys factor counts the phonons in its relaxation. A barrier on the curves is the least classical energy at which the two states meet, with the carrier at its band's edge. Tunnelling or a crossing off the line can make a real activation energy far lower, and a repulsive centre's field adds to it. Marcus's is (released − λ)²/4λ, for the mean relaxation energy λ, where the two are within twofold. A capture is inverted if it releases more than the final charge's relaxation energy. Light's energies are vertical ones, between the level and that band's edge. They're given where they lie in the gap and both charges keep the carrier on the defect, and don't show that it glows. A width is at half height, for a Gaussian. It takes one vibration along the line for all those in the cell, and so is narrower than they would give wherever soft and stiff ones both take part. A cross-section is for direct capture by many phonons alone, into one final structure, and is the coefficient over √(3kT/m), with the density-of-states mass. It leaves out capture through excited or hydrogen-like states, other vibrations, Auger capture and light, so a real one can be far larger. The carrier is taken to be in its band, though many oxides trap holes by themselves. A host's atom between the sites, with an empty site beside it, has sometimes just swung aside by about 1 Å, with its bonds whole. A small v is a vacancy.", "notes_with_values_in_HSE06_unless_they_name_another_method": ["Some of these results are doubtful; see the notes after them."], "band_gap_eV": {"HSE06": 5.77, "DD-r²SCAN": 6.95, "HISS": 6.62, "r²SCAN": 4.99}, "level_above_valence_band_eV": {"HSE06": 0.15, "DD-r²SCAN": 0.55, "HISS": 0.56, "r²SCAN": -0.53}, "distance_between_the_minima_u½Å": {"HSE06": 3.79, "DD-r²SCAN": 3.84, "HISS": 3.87, "r²SCAN": 3.55}, "longest_move_of_an_atom_Å": {"HSE06": 0.56, "DD-r²SCAN": 0.57, "HISS": 0.57, "r²SCAN": 0.52}, "part_of_each_relaxation_energy_from_ions_beyond_the_cell_eV": 0.21, "states": [{"charge": 2, "net_spin_μB": 0, "structure_in_HSE06": "One B lies 0.73 Å from a 4-fold site of Si, with 3 N at 1.46 to 1.52 Å. One C lies 0.93 Å from a 3-fold site of N, with 1 N at 1.33 Å and 2 Si at 1.91 to 1.93 Å. Those two atoms are 2.99 Å apart. Of the host's other atoms, these have drawn apart: Si–N from 1.73 to 2.83 Å.", "relaxation_energy_eV": {"HSE06": 0.93, "DD-r²SCAN": 1.05, "HISS": 1.16, "r²SCAN": 0.62}, "phonon_energy_meV": {"HSE06": 31, "DD-r²SCAN": 33, "HISS": 33, "r²SCAN": 30}, "Huang_Rhys_factor": {"HSE06": 25.0, "DD-r²SCAN": 27.0, "HISS": 30.0, "r²SCAN": 16.0}}, {"charge": 1, "net_spin_μB": 1, "structure_in_HSE06": "One B lies 0.66 Å from a 4-fold site of Si, with 3 N at 1.47 to 1.50 Å. One C lies 0.82 Å from a 3-fold site of N, with 1 N at 1.54 Å and 2 Si at 1.88 Å. Those two atoms are 2.72 Å apart.", "relaxation_energy_eV": {"HSE06": 2.1, "DD-r²SCAN": 2.2, "HISS": 2.22, "r²SCAN": 1.97}, "phonon_energy_meV": {"HSE06": 57, "DD-r²SCAN": 57, "HISS": 57, "r²SCAN": 56}, "Huang_Rhys_factor": {"HSE06": 35.0, "DD-r²SCAN": 37.0, "HISS": 37.0, "r²SCAN": 33.0}}], "electron_capture": {"reaction": "B_Si–C_N(+2) + e⁻ → B_Si–C_N(+1)", "centre": "attractive", "energy_released_eV": {"HSE06": 5.62, "DD-r²SCAN": 6.4, "HISS": 6.07, "r²SCAN": 5.52}, "barrier_rests_on_an_extended_curve_in": "DD-r²SCAN, HISS and r²SCAN", "barrier_on_the_curves_eV": {"HSE06": "not found, as the level stops moving", "DD-r²SCAN": "over 2.5", "HISS": "over 2.5", "r²SCAN": "over 2.5"}, "Marcus's_barrier_eV": {"HISS": "over 2.5"}, "emitted_light_eV": {"HSE06": 3.52, "DD-r²SCAN": 4.2, "HISS": 3.85, "r²SCAN": 3.55}, "its_width_at_0_K_eV": {"HSE06": 0.6, "DD-r²SCAN": 0.61, "HISS": 0.61, "r²SCAN": 0.62}, "doubts_on_the_cross_section": "An attractive centre often captures much faster through its hydrogen-like states.", "direct_multiphonon_cross_section_at_300_K_cm²": {"DD-r²SCAN": "under 1e-24", "HISS": "under 1e-24", "r²SCAN": "under 1e-24"}, "in_HSE06": {"coupling_eV_per_u½Å": 0.0076, "coupling_taken_at": "B_Si–C_N(+1)", "Sommerfeld_factor_at_300_K": 29.0}}, "hole_capture": {"reaction": "B_Si–C_N(+1) + h⁺ → B_Si–C_N(+2)", "centre": "repulsive", "energy_released_eV": {"HSE06": 0.15, "DD-r²SCAN": 0.55, "HISS": 0.56, "r²SCAN": -0.53}, "Marcus's_barrier_eV": {"HISS": 0.19}, "absorbed_light_that_frees_the_carrier_eV": {"HSE06": 2.25, "DD-r²SCAN": 2.75, "HISS": 2.78, "r²SCAN": 1.44}, "doubts_on_the_cross_section": "With the coupling at B_Si–C_N(+1) instead, HSE06 gives 5e-23 cm².", "direct_multiphonon_cross_section_at_300_K_cm²": {"HSE06": 1.6e-24, "DD-r²SCAN": 3.7e-21, "HISS": 7.5e-22, "r²SCAN": "under 1e-24"}, "its_range_among_the_hybrids_in_decades": 3.4, "in_HSE06": {"coupling_eV_per_u½Å": 0.0064, "coupling_taken_at": "B_Si–C_N(+2)", "Sommerfeld_factor_at_300_K": 0.00019, "coefficient_at_300_K_cm³_per_s": 1.9e-17, "cross_section_cm²": {"150 K": "under 1e-24", "450 K": 1.9e-22}}}, "agreement_between_methods": {"the_level_lies": {"in the gap's lower half": "HSE06, DD-r²SCAN and HISS", "outside the gap": "r²SCAN"}, "the_lower_barrier_on_the_curves_is": {"the hole's": "DD-r²SCAN, HISS and r²SCAN"}, "the_electron's_capture_is": {"inverted": "HSE06, DD-r²SCAN, HISS and r²SCAN"}, "the_hole's_capture_is": {"not inverted": "HSE06, DD-r²SCAN, HISS and r²SCAN"}, "range_of_λ_among_the_hybrids_as_percent_of_its_mean": 11}, "atoms_in_HSE06": {"orbital_that_takes_the_carrier": "By Löwdin's projections at x = 0.4 and one k-point, which can make like atoms differ, it has 56% on C1 (mostly p), 11% on N1 (mostly p), 6% on Si3 (mostly p) and 6% on N6 (mostly p), and 2% on the half of the atoms that is furthest from the defect.", "bonds_and_near_distances_that_change_most_Å_from_+2_to_+1": ["Si3–N1 2.833 → 1.915", "N1–C1 1.326 → 1.537", "Si3–N8 1.676 → 1.747", "N7–Si3 1.653 → 1.706", "Si2–C1 1.933 → 1.884", "N4–Si3 1.679 → 1.724"], "columns": "atom | place at x = 0, in Å from the defect's middle | move to x = 1, in Å | moments at x = 0 and 1, in μB | Bader charges likewise", "nearest_atoms": ["B1 | 1.28 0.63 -0.44 | -0.05 -0.04 0.01 | 0.00 0.02 | 2.28 2.28", "C1 | -1.28 -0.63 0.44 | 0.17 0.09 -0.05 | 0.00 0.60 | -0.54 -1.14", "N1 | -1.26 -0.60 1.76 | 0.30 0.13 0.15 | 0.00 0.04 | -1.82 -1.94", "N2 | 0.58 1.91 -0.41 | 0.01 -0.01 0.00 | 0.00 0.03 | -2.33 -2.34", "N3 | 1.60 -0.05 -1.71 | -0.01 -0.01 -0.01 | 0.00 0.01 | -2.33 -2.34", "N4 | 1.70 0.01 0.88 | -0.08 -0.05 0.00 | 0.00 0.02 | -2.34 -2.34", "Si1 | -2.43 0.70 -0.34 | 0.04 -0.04 0.02 | 0.00 0.05 | 3.12 3.12", "Si2 | -1.14 -2.39 -0.33 | 0.03 0.11 0.02 | 0.00 0.04 | 3.12 3.12", "N5 | -1.90 -3.05 1.06 | -0.03 0.16 0.02 | 0.00 0.03 | -2.38 -2.38", "N6 | -3.74 -0.43 -0.39 | -0.01 0.02 -0.02 | 0.00 0.04 | -2.34 -2.38", "Si3 | 1.25 0.53 2.41 | -0.50 -0.24 -0.08 | 0.00 0.03 | 3.08 3.15", "N7 | 0.51 2.01 2.49 | -0.05 -0.04 -0.01 | 0.00 0.00 | -2.38 -2.39", "N8 | 1.57 -0.17 3.90 | -0.11 -0.06 -0.06 | 0.00 0.01 | -2.37 -2.37"]}, "curves_in_HSE06": {"columns": "x | Q in u½Å | the cell's energy in eV above its own minimum, of B_Si–C_N(+2) | of B_Si–C_N(+1). Brackets mark a point that the curve leaves out, as one charge's electrons are changing their state there or before it, and a dash one that wasn't obtained.", "points": ["-1.00 | -3.78 | 2.627 | –", "-0.77 | -2.91 | 1.426 | –", "-0.53 | -2.03 | 0.628 | (3.797)", "-0.33 | -1.25 | 0.217 | 2.998", "0.00 | 0.00 | 0.000 | 1.893", "0.20 | 0.76 | 0.056 | 1.364", "0.40 | 1.52 | 0.186 | 0.902", "0.60 | 2.28 | 0.339 | 0.490", "0.80 | 3.03 | 0.496 | 0.155", "1.00 | 3.79 | 0.727 | 0.000", "1.20 | 4.56 | 1.293 | 0.283", "1.28 | 4.87 | 1.731 | 0.635", "1.39 | 5.28 | 2.647 | 1.461", "1.49 | 5.64 | (3.921) | 2.678"]}, "host_crystal": {"primitive_cell_Å": ["0.0000 0.0000 -2.9061", "3.8027 -6.5865 0.0000", "-7.6055 0.0000 0.0000"], "supercell_matrix": [[0, 2, 1], [0, 1, -1], [-4, -1, 0]], "nearest_image_Å": 13.2, "means_over_directions_in_r²SCAN": {"optical_permittivity": 4.02, "static_permittivity": 7.75, "mean_longitudinal_optical_phonon_meV": 130}, "masses_of_one_band_and_valley_in_HSE06": {"electron": {"density_of_states": 0.71, "harmonic_mean": 0.47}, "hole": {"density_of_states": 1.0, "harmonic_mean": 0.96}}}, "notes_on_the_results": {"notes_with_values_in_HSE06_unless_they_name_another_method": ["At the other charge's structure B_Si–C_N(+2) has a lower electronic state than the one whose values are given: by 0.27 eV in r²SCAN (net spin 2 μB).", "In HSE06 the level stops moving along the line before it reaches the conduction band. An excited state, which an extended curve may follow, or other motions could still take it there, so this doesn't show that electrons are captured slowly.", "In r²SCAN the level lies outside the gap, so one of the two charges would give up its carrier to a band."]}, "run_times": ["HSE06 relaxation and search for lower electronic states in our DFT code, 3 runs (168 atoms): 17 to 22 s each on one H100.", "HSE06 in our DFT code: both charges' relaxations, the points of both curves, and the searches for lower electronic states (168 atoms): 143 s on one H100.", "HSE06 relaxation of the perfect supercell, and band edges in the primitive cell, in our DFT code (168 atoms): 27 s on one H200.", "HSE06 electron–phonon couplings with the band edges in our DFT code (168 atoms): 106 s on one H100.", "DD-r²SCAN in our DFT code: both charges' relaxations, the points of both curves, and the searches for lower electronic states (168 atoms): 181 s on one H100.", "DD-r²SCAN relaxation of the perfect supercell, and band edges in the primitive cell, in our DFT code (168 atoms): 17 s on one H200.", "HISS in our DFT code: both charges' relaxations, the points of both curves, and the searches for lower electronic states (168 atoms): 198 s on one H100.", "HISS relaxation of the perfect supercell, and band edges in the primitive cell, in our DFT code (168 atoms): 37 s on one H200.", "r²SCAN in our DFT code: both charges' relaxations, the points of both curves, and the searches for lower electronic states (168 atoms): 576 s on 32 vCPUs (AMD EPYC 9755).", "r²SCAN relaxation of the perfect supercell, and band edges in the primitive cell, in our DFT code (168 atoms): 12 s on 32 vCPUs (AMD EPYC)."]}